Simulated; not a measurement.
{"formula": "ZnSbN", "space_group": "Cm", "property": "surface energy and work function", "of": {"face": "(0 0 1)", "terminations": ["N, with N at 0.12 Å and Sb at 3.33 Å beneath it as cut", "Sb, with Zn at 1.45 Å, Zn at 2.79 Å, Sb at 4.24 Å and N at 7.45 Å beneath it as cut"]}, "method": {"name": "r²SCAN+rVV10 on a slab", "program": "dft", "known_error": "In our r²SCAN tests, work functions were 0.2 eV too low on average and up to 0.7 (37 faces of 16 crystals), and five elements' mean surface energies within 21% of measurement; compounds' are untested."}, "notes": ["The surface stress is rough: in our test on one face of a metal, it went from 0.8 to 1.9 N/m with the mesh and the thickness.", "Layers, chains or molecules can stay where they began, with forces under the limit, so the outer atoms' moves are unsure.", "The cut breaks no bond between nearest neighbours.", "The slab's two sides differ, so its energy and stress are their means, and any pair of numbers is in the order of the terminations.", "The slab is bare and stoichiometric. A learned potential (PET-OMat) chose its cut, and r²SCAN+rVV10 relaxed it from the crystal's own positions, with its middle held. A reconstruction may have been missed, and no other thickness was tried.", "The values leave out spin–orbit coupling."], "caution": "Some of these results are doubtful; see the notes after them.", "values": {"mean_surface_energy_J_per_m2": null, "work_function_eV": [4.65, 4.73], "mean_tensile_surface_stress_averaged_over_directions_N_per_m": 0.1, "outer_atoms_move_out_from_slab_middle_A": [{"N": 0.47}, {"Sb": 0.0}]}, "structure": {"cell": {"a": 7.867, "b": 3.276, "c": 11.112, "beta": 102.21}, "sites": [["Zn", "2a", 0, 0, 0], ["Zn", "2a", 0.3201, 0, 0.1228], ["Sb", "2a", 0.0753, 0, 0.2567], ["Sb", "2a", 0.2448, 0, 0.866], ["N", "2a", 0.3814, 0, 0.5637], ["N", "2a", 0.5163, 0, 0.5523]], "relaxed_in": "r²SCAN+rVV10", "starting_structure": "a calculated one from the Alexandria database", "slab": {"atoms": 6, "thickness_A": 10.9, "surface_cell": {"a": 3.28, "b": 4.26, "gamma": 112.6}}}, "ground_state": {"method": "r²SCAN+rVV10", "program": "dft", "energy_above_hull_meV_per_atom": 110, "magnetic_order": "none"}, "notes_on_the_results": {"notes": ["Relaxed in a learned potential, the crystal would itself distort in this face's cell. That may have lowered the surface energy by up to 0.44 J/m², so it isn't given as a value. The slab's free planes may have distorted too, so its other values are less sure.", "Another cut of this face, which the learned potential puts about as low or lower, wasn't calculated to the end or failed a check.", "The remaining notes are on the crystal's structure and ground state.", "The crystal's relaxation moved far from the starting structure."]}, "run_times": {"this_property": ["The learned potential PET-OMat, first guess at the structure, which DFT may not use (6 atoms): 14 s on 4 vCPUs (AMD EPYC).", "The learned potential PET-OMat, screening and relaxations of candidate slabs (at most 112 atoms, 14 faces): 4.8 min on 16 vCPUs (Intel Xeon).", "r²SCAN+rVV10 relaxation in a fixed cell, 2 runs (6 atoms, 121 k-points, cell with vacuum): 26 s (9 steps) and 29 s (11 steps) on 16 vCPUs (Intel Xeon).", "r²SCAN+rVV10 single point, 3 runs (6 atoms): from 9 s (289 k-points, cell with vacuum) to 60 s (1,734 k-points) on 16 vCPUs (Intel Xeon), summing to 85 s.", "Together these used 1.9 vCPU-hours.", "These runs were for 2 cuts of its faces together."]}}